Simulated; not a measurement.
{"film": "amorphous In–Ga oxide (In:Ga = 2:1)", "defect": "one Cl in place of an O", "series": "Cl atoms in place of O in amorphous In–Ga oxide (In:Ga = 2:1), from site to site", "method": "Plane-wave PAW DFT in our DFT code, at the one k-point (¼, ¼, ¼) and at the film's own fixed lattice. r²SCAN found the structures, with the middle of a smooth cutoff at 330 eV in the searches and then at 540 eV. HSE06, DD-PBE0 and HISS are single points at those structures, at 510 eV. DD-PBE0 has 1/ε∞ = 0.259 of exact exchange, by the film's calculated ε∞, and HISS is a double range-separated hybrid. An even number of electrons was relaxed without spin, and then tested for a lower magnetic state in r²SCAN, but not in the hybrids. \"HSE06, relaxed\" is no single point, but has each structure converged again in HSE06. At each charge DFT relaxed starting structures about the site. Where a first round of those gave a form of the wanted sort, with an even number of electrons, a learned potential proposed more. The lowest form of that sort was taken, which needn't be the lowest in the cell. Where hops were searched, it then settled, step by step, into any lower minimum that it reaches with its charge kept, either over less than 0.2 eV or, if that minimum is no hop away, by a way no higher than its lowest hop. The film wasn't annealed about it. At +1 it's the ion Cl⁻ at the chosen O's site, or within 2.5 Å of it. At −1, r²SCAN searched for a form that traps two further electrons on metals, of which one lies within 4.2 Å of that site or of the ion. Where there is none, or the level (+1/−1) lies over the conduction edge, it's a shallow donor as far as this search shows, and any such trap is at most metastable. Its starts had the ion at or beside its site, so that form and level are for an ion that has had no time to diffuse away. Parting into a neutral vacancy and a distant ion is often lower, and is estimated apart, where both were calculated. That adds the vacancy's formation energy to that of the added ion that is its cell's lowest in r²SCAN, with no interaction or barrier. Charge 0 wasn't searched, since all three traps of one electron that we tested gave it to the band in a larger cell. A formation energy has the Fermi level at the same method's conduction edge, counts Cl from ½Cl₂ and O from ½O₂ at rest, and has Kumagai and Oba's correction for a charge's images. A level (q/q′) is the Fermi level at which those charges' lowest forms tie. Unless they say otherwise, levels are counted from the same method's conduction edge in the perfect cell, with its atoms at rest, so a positive one is in the band. The valence edge is that cell's highest filled level, and a level under it means that the holes would rather be in the band. Two charges' forms may lie at different places, and what is calculated from both then includes the energy of that move. The edges are from a 2×2×2 mesh through Γ. Electrons that spread over more than a quarter of the atoms are the band's, and give no value. Atoms' charges and spins, lengths and harmonic wavenumbers are r²SCAN's, the last with all but the defect's own atoms held. A free energy adds the ideal gases, those atoms' modes and an O₂'s spin states, less the chosen O's three modes for each O of the film that those atoms include or replace, and no other change in the film's vibrations or edges. To see whether the glass itself had relaxed, each of r²SCAN's forms was undone and relaxed, which can miss a gain. A form one hop away wasn't, and may include one. It's the end of a hop that was recorded, and others may end lower. In, Ga and Zn count as bonded to O, F or N within 2.65, 2.35 and 2.5 Å, and to Cl within 0.35 more. Two anions are bonded within 2.1 Å, or 2.3 with Cl. A metal's count of O leaves out an added O₂. Its bond to O is broken or made if it passes that length by 0.15 Å on both sides. Coordinates are in Å from the middle of the defect's anions, or from the O that has most of a lone hole, as are a form's distances to the chosen site and to other forms. The film's change leaves out any atom that is added or taken out, with its bonds.", "film's_making": "The film is modelled by 8 cubic, periodic and stoichiometric cells of 180 atoms, with no surface and no hydrogen of their own. A learned potential cooled each from a melt, at 10 K/ps from 1,900 to 700 K, at no pressure. r²SCAN relaxed the cells to zero pressure, though a cube keeps a shear stress of about 1 GPa, and aged them: it put a vacancy (neutral, and +2) or a proton at each O, or a hydride beside each metal atom, relaxed, undid that and relaxed again, and kept any form that was over 0.04 eV lower with no O–O or metal–metal bond. A wider search can still find lower ones. A sputtered or ALD film isn't made so, and its structure may differ.", "known_errors": "At 30 sites of ten such defects in three compositions, r²SCAN's search was repeated with up to twice the starts and other random shakes. Of their 55 forms, 51 kept their energy within 0.05 eV. The other four differed by 0.3 to 0.5 eV (20 to 35% of r²SCAN's mean gap), two each way, so a search can miss a lower form. The two that fell were among the five traps beside F or Cl, so the level (+1/−1) may well be too high, there by 0.15 eV. In cells four times as large, relaxed again in r²SCAN at the lower cutoff and with no new search, 55 formation energies moved by 0.13 eV, and 39 levels by 0.12 (root mean squares; both about 9% of that gap). Those of charged added O, of two holes and of two trapped electrons moved by up to 0.5. At the same structures, 16 r²SCAN levels differed in VASP by 0.04 eV, and 47 formation energies by 0.08 (root mean squares; 3 and 6% of that gap). At 15 sites this defect's formation energy at +1 was higher there, by 0.13 eV (9%) on average, for a reason that we haven't traced. From each method's conduction edge, 27 two-electron levels of added O, and of N, F or Cl in an O's place, lay on average 0.60 eV higher in r²SCAN than in the RPA with G₀W₀'s edge, and 0.42 higher in HSE06 (20 and 14% of G₀W₀'s gap). DD-PBE0's and HISS's differed from the RPA's by 2 and 4% of it (root mean squares).", "lab_check": "No energy or level of this defect in an amorphous film was compared with a measurement, so those and their trends with composition are unchecked. In crystals, the enthalpies of making ZnCl₂, GaCl₃ and InCl₃ from their metals' oxides and Cl₂, with O₂ given off, were compared with measured ones, at 298 K and with r²SCAN's harmonic modes. HSE06's were 0.06 eV off for each Cl (a root mean square; 25% of these small enthalpies), within our bar of 0.2 eV, r²SCAN's 28%, DD-PBE0's 24% and HISS's 9%. HSE06's changes between metals were off by 12% of the measured changes, within our bar of 50%. None has dispersion, which would lower these open crystals, so errors may cancel there. HSE06's gap of amorphous InGaZnO₄ is 21% under measured ones, and DD-PBE0's and HISS's are 8 to 9% over.", "cell": {"atoms": "In48 Ga24 O108", "side_Å": 13.11, "film's_density_g/cm³": 6.44}, "site": "cell 8, site 99 (In2Ga2), an O that was chosen at random, apart from its cell's others", "that_O_in_the_perfect_film": {"its_metals_(and_how_many_O_each_has)": "Ga at 1.85 Å (4 O), In at 2.17 Å (6 O), In at 2.18 Å (6 O), Ga at 2.23 Å (5 O)", "Bader_charge_e": -1.32, "electron's_potential_energy_over_the_mean_at_O_eV": -0.34, "atoms_within_3.5_Å_of_it_xyz": "O 0.00 0.00 0.00; Ga 1.16 -1.01 1.02; In -0.78 1.78 0.97; In -0.94 -1.37 -1.41; Ga 0.88 1.23 -1.64; O -0.28 2.51 -0.90; O 0.50 -0.27 -2.67; O 0.06 -2.37 1.61; O 2.52 1.10 -0.84; O 1.22 2.23 1.67; O 2.73 -1.51 0.26; O -2.12 0.04 -2.30; O 1.35 -0.40 2.82; O 0.42 -3.00 -1.24; O -2.85 1.64 0.60; O -2.31 -2.50 -0.17"}, "cell's_gap_eV": {"r²SCAN": 1.36, "HSE06": 2.33, "DD-PBE0": 3.1, "HISS": 3.3, "HSE06, relaxed": 2.37}, "calculated_static_permittivity_in_the_correction": 14.8, "charges": [{"charge": "+1", "starting_structures": "35", "it_is": "a chloride ion", "its_anions": [{"atom": "Cl", "its_metals_(and_how_many_O_each_has)": "In at 2.46 Å (5 O), In at 2.57 Å (5 O), Ga at 2.68 Å (4 O)", "Bader_charge_e": -0.66}], "from_the_chosen_site_Å": 0.58, "film's_change": {"furthest_move": "Ga by 1.16 Å", "move_over_0.5_Å": "1 Ga, 5 O and 3 In", "bonds_broken": "5 In–O and 1 Ga–O", "bonds_made": "4 In–O and 2 Ga–O"}, "atoms_within_3.5_Å_xyz": "Cl 0.00 0.00 0.00; In -0.58 2.32 0.60; In -0.75 -1.15 -2.17; Ga 1.95 -1.28 1.33; O 0.46 -2.32 1.45; Ga 1.19 1.60 -2.28; O 0.02 2.73 -1.36; O -2.10 -2.16 -0.65; O 2.03 0.15 2.45; O 0.73 0.06 -3.17; O 0.53 -2.74 -1.69; O 1.44 2.68 1.23; O 2.71 1.36 -1.30; O 3.05 -1.37 -0.12; O -1.01 1.81 2.66; O -1.92 0.40 -2.79; O -2.68 2.12 0.19", "its_own_atoms'_wavenumbers_cm⁻¹": [302, 228, 104], "formation_energy_eV": {"r²SCAN": 1.84, "HSE06": 1.95, "DD-PBE0": 2.26, "HISS": 2.25, "HSE06, relaxed": 2.0}, "of_which_the_images'_correction_in_r²SCAN_eV": 0.06, "to_add_for_a_free_energy_eV": {"against": "1 bar of Cl₂ and 0.2 bar of O₂"}}, {"charge": "−1", "starting_structures": "56, of which 32 shared their charge with a band, or had no bond to hold it", "it_is": "a chloride ion, with two electrons trapped near it", "its_anions": [{"atom": "Cl", "its_metals_(and_how_many_O_each_has)": "In at 2.45 Å (5 O), In at 2.57 Å (4 O), Ga at 2.68 Å (4 O)", "Bader_charge_e": -0.65}], "trapped_electrons": {"of_the_highest_filled_level": "In with 4 O has 19% (and gains 0.59 e), In with 5 O has 19% (and gains 0.55 e)", "closest_of_those_metals": "In–In at 2.86 Å, against 3.49 in the perfect film"}, "from_the_chosen_site_Å": 0.7, "film's_change": {"furthest_move": "O by 2.40 Å", "move_over_0.5_Å": "13 O, 3 Ga and 6 In", "bonds_broken": "13 In–O and 1 Ga–O", "bonds_made": "8 In–O and 7 Ga–O"}, "atoms_within_3.5_Å_xyz": "Cl 0.00 0.00 0.00; In -0.51 2.37 0.40; In -1.02 -0.86 -2.20; Ga 1.89 -1.35 1.34; O 0.42 -2.43 1.40; O 1.86 0.08 2.44; O -0.92 1.60 2.46; O 0.46 -2.51 -1.82; O 0.81 2.78 -1.20; O -2.10 -2.27 -0.72; O 2.96 -1.39 -0.13; O 0.54 0.30 -3.24; O -2.59 2.18 -0.09; O 2.93 1.35 -1.29; O 1.42 2.82 1.45", "its_own_atoms'_wavenumbers_cm⁻¹": [295, 236, 97], "trapped_electrons'_Kohn–Sham_level_from_the_conduction_edge_eV": {"r²SCAN": -0.5, "HSE06": -1.08, "DD-PBE0": -1.81, "HISS": -1.67, "HSE06, relaxed": -1.18}, "formation_energy_eV": {"r²SCAN": 3.82, "HSE06": 3.7, "DD-PBE0": 3.36, "HISS": 3.53, "HSE06, relaxed": 3.64}, "of_which_the_images'_correction_in_r²SCAN_eV": 0.07, "to_add_for_a_free_energy_eV": {"against": "1 bar of Cl₂ and 0.2 bar of O₂"}}], "between_the_charges'_forms_in_r²SCAN_Å": {"+1 and −1": 0.2}, "levels_from_the_conduction_edge_eV": {"(+1/−1)": {"r²SCAN": 0.99, "HSE06": 0.88, "DD-PBE0": 0.55, "HISS": 0.64, "HSE06, relaxed": 0.82}}, "stablest_of_these_charges_at_the_conduction_edge,_before_any_hop": {"r²SCAN": "+1", "HSE06": "+1", "DD-PBE0": "+1", "HISS": "+1", "HSE06, relaxed": "+1"}, "those_methods_agree_on_it": true, "formation_energy_of_this_site's_bare_vacancy,_before_any_settling_elsewhere,_by_charge_eV": {"+2": {"r²SCAN": 2.88, "HSE06": 3.04, "DD-PBE0": 3.74, "HISS": 4.21, "HSE06, relaxed": 3.1}, "0": {"r²SCAN": 3.94, "HSE06": 3.71, "DD-PBE0": 3.74, "HISS": 4.12, "HSE06, relaxed": 3.7}}, "energy_of_filling_it_from_½Cl₂,_with_electrons_at_the_conduction_edge_eV": {"from charge 0 to +1": {"r²SCAN": -2.1, "HSE06": -1.77, "DD-PBE0": -1.48, "HISS": -1.88, "HSE06, relaxed": -1.71}, "from charge +2 to +1": {"r²SCAN": -1.04, "HSE06": -1.09, "DD-PBE0": -1.48, "HISS": -1.96, "HSE06, relaxed": -1.1}}, "if_it_parts_into_that_vacancy_and_a_distant_ion": {"added_ions_compared_in_this_cell": 1, "formation_energy_of_the_lowest_at_−1_eV": {"r²SCAN": -0.7, "HSE06": -0.72, "DD-PBE0": -1.12, "HISS": -1.74, "HSE06, relaxed": -0.75}, "its_sum_with_the_neutral_vacancy's_eV": {"r²SCAN": 3.24, "HSE06": 2.99, "DD-PBE0": 2.62, "HISS": 2.38, "HSE06, relaxed": 2.96}, "that_sum_over_the_searched_form_at_−1_eV": {"r²SCAN": -0.58, "HSE06": -0.71, "DD-PBE0": -0.74, "HISS": -1.15, "HSE06, relaxed": -0.69}, "level_(+1/−1)_with_that_sum,_from_the_conduction_edge_eV": {"r²SCAN": 0.7, "HSE06": 0.52, "DD-PBE0": 0.18, "HISS": 0.07, "HSE06, relaxed": 0.48}}, "notes": ["At charge −1, in r²SCAN, the highest filled level lies within 0.55 eV of the conduction edge, so in a larger cell the band may take its electrons.", "In r²SCAN, HSE06, DD-PBE0, HISS and relaxed HSE06 it's a shallow donor here, unless the ion can leave its site behind, and this form at −1 is at most metastable."], "note_on_the_runs": "A run of rough relaxations has up to four, with the time of all and the steps of the longest.", "run_times": ["rough r²SCAN relaxations of a search, in our DFT code, 42 runs (180 atoms): 133 to 1,943 s each on 4 vCPUs (AMD EPYC, Intel Xeon).", "relaxations with a learned potential, and not DFT (180 atoms): 7 s on one shared H100.", "r²SCAN relaxation and single point, in our DFT code, 3 runs (180 atoms): 176 to 843 s each on 8 vCPUs (AMD EPYC, Intel Xeon).", "single points in HSE06, DD-PBE0, HISS, with the search for lower states, in our DFT code, 2 runs (180 atoms): 40 to 41 s each on one H100.", "HSE06 relaxation and single point, in our DFT code, 2 runs (180 atoms): 23 to 24 s each on one H100.", "r²SCAN force constants by finite differences, in our DFT code, 3 runs (180 atoms): 180 to 255 s each on 8 vCPUs (AMD EPYC).", "the molecule Cl₂ in each method, with its modes, in our DFT code (2 atoms): 129 s on 8 vCPUs (AMD EPYC).", "the molecule O₂ in each method, in our DFT code (2 atoms): 82 s on one H200.", "rough r²SCAN relaxations of a search, in our DFT code (180 atoms): 48 s on 8 vCPUs (AMD EPYC).", "single points in HSE06, DD-PBE0, HISS, with the search for lower states, in our DFT code (180 atoms): 38 s on one H200.", "HSE06 relaxation and single point, in our DFT code (180 atoms): 20 s on one H200.", "single points in r²SCAN, HSE06, DD-PBE0, HISS, with the search for lower states, in our DFT code (180 atoms): 149 s on one H200.", "single points in HSE06, with the search for lower states, in our DFT code (180 atoms): 36 s on one H200."]}